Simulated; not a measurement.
{"formula": "C10H16N10S2Zn", "space_group": "C2/c", "property": "Bader charges", "method": {"name": "r²SCAN+rVV10, with Bader's analysis of the density", "program": "our DFT code", "known_error": "In our tests on over 100 crystals, our DFT code's and VASP's mean charges of an element differed by 0.01 e in the median, and by about 0.3 e at most, in perchlorates, where our DFT code's match a calculation with all the electrons."}, "notes": ["Sites are numbered by element in the order of the structure's list, and are given only where an element's atoms differ by 0.05 e or more.", "A Bader charge is not an oxidation state: in a salt it's usually smaller, and in an alloy it also counts how the atoms share the space.", "Our own script averages the atoms' charges, and gives any maximum of the density on a bond between two like atoms of a non-metal or metalloid to those atoms.", "The remaining notes are on the crystal's structure and ground state.", "In a crystal of molecules, the gap in r²SCAN+rVV10 was typically 35 to 45% narrower than by G₀W₀ in our tests."], "structure": {"cell": {"a": 14.731, "b": 9.29, "c": 13.317, "beta": 105.99}, "sites": [["Zn", "4e", 0, 0.1839, 0.25], ["C", "8f", 0.0459, 0.2938, 0.4719], ["C", "8f", 0.1266, 0.051, 0.9393], ["C", "8f", 0.1591, 0.0158, 0.8472], ["C", "8f", 0.1795, 0.4656, 0.3137], ["C", "8f", 0.2446, 0.0047, 0.7362], ["N", "8f", 0.0154, 0.2851, 0.3803], ["N", "8f", 0.1164, 0.0674, 0.2683], ["N", "8f", 0.17, 0.0755, 0.1985], ["N", "8f", 0.1911, 0.3581, 0.0985], ["N", "8f", 0.2401, 0.0636, 0.8292], ["H", "8f", 0.0497, 0.0514, 0.9187], ["H", "8f", 0.1522, -0.0283, 1.0013], ["H", "8f", 0.1102, 0.4702, 0.2571], ["H", "8f", 0.1316, 0.42, 0.0795], ["H", "8f", 0.1824, 0.4567, 0.8758], ["H", "8f", 0.1534, 0.1561, 0.9699], ["H", "8f", 0.1884, 0.3577, 0.348], ["H", "8f", 0.1774, 0.2647, 0.1329], ["S", "8f", 0.0861, 0.307, 0.5968]], "relaxed_in": "r²SCAN+rVV10", "starting_structure": "a measured one from the Crystallography Open Database"}, "values": {"mean_charges_e": {"Zn": 1.31, "C": 0.53, "N": -0.97, "H": 0.17, "S": 0.22}, "charges_of_unlike_sites_e": {"C1": 0.5, "C2": 0.0, "C3": 1.08, "C4": 0.0, "C5": 1.06, "N1": -1.48, "N2": -0.89, "N3": -0.79, "N4": -0.72, "N5": -0.97, "H1": 0.07, "H2": 0.07, "H3": 0.07, "H4": 0.42, "H5": 0.07, "H6": 0.09, "H7": 0.06, "H8": 0.46}, "mean_basin_volumes_Å3": {"Zn": 10.9, "C": 9.3, "N": 14.7, "H": 5.8, "S": 34.2}}, "ground_state": {"method": "r²SCAN+rVV10", "program": "our DFT code", "energy_above_hull_meV_per_atom": 217, "magnetic_order": "none"}, "notes_on_the_results": {"notes": ["The basins leave out 6% of the cell, where the density is under 0.001 electrons per bohr³.", "The remaining notes are on the crystal's structure and ground state.", "Its volume ends 7% smaller and its cell's b ends 8% shorter than in the measured structure from which it began. The calculation leaves out thermal and zero-point expansion."]}, "run_times": {"this_property": ["Our DFT code, r²SCAN+rVV10 single point with Bader charges (78 atoms, 48 k-points): 35 s on 16 vCPUs (AMD EPYC)."]}}